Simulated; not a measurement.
{"formula": "Mg2GaSbO6", "space_group": "R3", "property": "electronic permittivity and Born charges", "method": {"name": "HSE06 perturbation theory, with the ions held, on the structure from r²SCAN", "program": "dft", "known_error": "In our tests of HSE06 on 19 crystals without moments, the electronic permittivity was typically 2% from the measured one, and at worst 35% too low."}, "notes": ["The indices and the reflectance, at normal incidence, hold well below the gap and above the vibrations, and the polarisability is by Clausius and Mossotti's relation. A single permittivity is a mean over directions, and the single index and the reflectance follow from the mean electronic permittivity. The principal indices are listed lowest first, and the birefringence is their spread.", "Tensors have x along a and y in the plane of a and b, and a Born tensor is that of the atom at its site's listed position, with a row for each direction of the field. An element's sites are numbered in the structure's order.", "The structure's stability wasn't tested in HSE06.", "The values leave out spin–orbit coupling.", "The remaining notes are on the crystal's structure and ground state.", "The gap in r²SCAN is typically 20 to 30% too narrow, by our tests."], "values": {"electronic_permittivity": 3.54, "refractive_index": 1.88, "principal_refractive_indices": [1.882, 1.882, 1.883], "birefringence": 0.001, "reflectance_below_the_gap": 0.094, "electronic_polarisability_Å3_per_formula_unit": 11.4, "electronic_permittivity_tensor": [[3.54, 0, 0], [0, 3.54, 0], [0, 0, 3.55]], "born_charges_e": [{"site": "Mg1", "mean": 2.04, "tensor": [[2.15, -0.09, 0], [0.09, 2.15, 0], [0, 0, 1.82]]}, {"site": "Mg2", "mean": 2.09, "tensor": [[2.06, 0.17, 0], [-0.17, 2.06, 0], [0, 0, 2.16]]}, {"site": "Ga", "mean": 3.55, "tensor": [[3.48, -0.48, 0], [0.48, 3.48, 0], [0, 0, 3.69]]}, {"site": "Sb", "mean": 4.64, "tensor": [[4.63, 0.45, 0], [-0.45, 4.63, 0], [0, 0, 4.67]]}, {"site": "O1", "mean": -2.05, "tensor": [[-2.25, 0.18, -0.44], [0.19, -1.85, 0.32], [-0.42, 0.37, -2.06]]}, {"site": "O2", "mean": -2.06, "tensor": [[-1.82, 0.02, 0.11], [0.04, -2.29, -0.5], [0.21, -0.57, -2.05]]}]}, "structure": {"cell": {"a": 5.124, "c": 13.675}, "sites": [["Mg", "3a", 0, 0, 0], ["Mg", "3a", 0, 0, 0.497], ["Ga", "3a", 0, 0, 0.2114], ["Sb", "3a", 0, 0, 0.7055], ["O", "9b", 0.0425, 0.6858, 0.2749], ["O", "9b", 0.0426, 0.3545, 0.7745]], "relaxed_in": "r²SCAN", "starting_structure": "a calculated one, made by putting other elements into a structure from the Materials Project or the Crystallography Open Database and relaxing it with the learned potential PET-OMat"}, "ground_state": {"method": "r²SCAN", "program": "dft", "energy_above_hull_meV_per_atom": 28, "magnetic_order": "none"}, "run_times": {"this_property": ["HSE06 single point (10 atoms, 3×3×3 k-mesh): 8 s on 16 vCPUs (AMD EPYC).", "HSE06 DFPT permittivity and Born charges with their ground state (10 atoms, 3×3×3 k-mesh, further k-points of its own for the field's response): 26 s on 16 vCPUs (AMD EPYC).", "Together these used 9.1 vCPU-minutes."]}}